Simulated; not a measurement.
{"formula": "HfV3O9", "space_group": "Cc", "property": "magnetic ground state among collinear orders", "method": {"name": "r²SCAN+U (U = 1 eV on V)", "program": "dft", "known_error": "On oxides and halides with a U in our tests, it told rightly whether a magnet has a net moment or is an antiferromagnet in 158 of 184, missed measured ordered moments by 0.3 μB on average, and gave an order to 10 of 11 that really have none. Its competing phases and elements may have used one too. Put on one zero, their energies agreed within 0.13 meV per atom in nine of ten, but about one magnetic run in fifty ended in another state."}, "notes": ["The moments are spins alone, and a site's is that within a sphere whose radius is about 0.4 of its atom's shortest bond.", "A label such as V1 counts that element's sites, in the structure's order.", "The values with spin–orbit coupling rest on a further run, with no atom moved and the spins started along c. All the others leave it out.", "A U can give moments to a compound with one d electron that really has none, as it does the metal SrVO₃, and VO₂, whose ions really pair."], "caution": "Some of these results are doubtful; see the notes after them.", "values": {"magnetic_order": "ferromagnetic", "kind_of_order_is_decided_in_this_method": false, "net_moment_μB_per_formula_unit": 1.0, "magnetisation_T": 0.053, "site_moments_μB": {"V1": 0.58, "V2": 0.07, "V3": 0.13, "O1": -0.03, "O2": -0.03, "O5": -0.05}, "with_spin_orbit": {"sizes_of_spin_moments_μB": {"V": {"from": 0.07, "to": 0.58}}, "net_spin_moment_μB_per_formula_unit": 1.0}, "without_it_on_the_same_k_points": {"sizes_of_spin_moments_μB": {"V": {"from": 0.07, "to": 0.58}}, "net_spin_moment_μB_per_formula_unit": 1.0}, "list_of_orders": [{"order": "parallel spins", "energy_meV_per_magnetic_atom": 0}, {"order": "spins opposed in none of the V1–V1 pairs at 5.39 Å and half at 6.32 Å", "energy_meV_per_magnetic_atom": 0.2}, {"order": "spins opposed in none of the V1–V1 pairs at 5.39 Å and all at 6.32 Å", "energy_meV_per_magnetic_atom": 0.7}, {"order": "spins opposed in half of the V1–V1 pairs at 5.39 Å and none at 6.32 Å", "energy_meV_per_magnetic_atom": 0.8}, {"order": "spins opposed in all of the V1–V1 pairs at 5.39 Å and half at 6.32 Å", "energy_meV_per_magnetic_atom": 1.4}]}, "structure": {"cell": {"a": 14.562, "b": 7.153, "c": 10.452, "beta": 126.57}, "sites": [["Hf", "4a", 0, 0.2433, 0], ["V", "4a", 0.1284, 0.4064, 0.8181], ["V", "4a", 0.2543, 0.0413, 0.7553], ["V", "4a", 0.3645, 0.3987, 0.6746], ["O", "4a", 0.0259, 0.3536, 0.8425], ["O", "4a", 0.091, 0.4554, 0.1606], ["O", "4a", 0.1451, 0.0828, 0.1007], ["O", "4a", 0.2005, 0.192, 0.8217], ["O", "4a", 0.2467, 0.4907, 0.5038], ["O", "4a", 0.3242, 0.1715, 0.6953], ["O", "4a", 0.3497, 0.1072, 0.4005], ["O", "4a", 0.4042, 0.4695, 0.3333], ["O", "4a", 0.4708, 0.3779, 0.6549]], "relaxed_in": "r²SCAN+U (U = 1 eV on V)", "starting_structure": "a calculated one from the Alexandria database"}, "ground_state": {"method": "r²SCAN+U", "program": "dft", "energy_above_hull_meV_per_atom": 49}, "notes_on_the_results": {"notes": ["By their coarse meshes of k-points, the list's energies can be several meV off.", "The magnetic order is undecided, since the lowest states are too close to rank with confidence. One of them has opposed spins and no net moment, and the values are for another.", "This is the lowest state found from ten collinear starts. The list's distances and energies, per magnetic atom, are from rougher runs with fewer k-points, on the structure relaxed from parallel spins. With the full k-points, and relaxed only where that promised a gain, the best other state lies 0.2 meV per magnetic atom higher. In the rougher runs, an opposed order at +1.6 meV per magnetic atom has a gap in r²SCAN+U that is 0.17 eV wider than parallel spins'. The list leaves out further states, from +0.8 up. The atoms that count as magnetic here are 1/3 of the V.", "The electrons with a U may settle in several states, and this is the lowest that a search found in this cell."]}}